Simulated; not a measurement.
{"formula": "ZrCo2", "space_group": "Fd-3m", "property": "surface energy and work function", "of": {"face": "(1 1 0)", "terminations": ["half a plane of Co, with ZrCo at 1.23 Å beneath it as cut", "half a plane of Co, with ZrCo at 1.23 Å beneath it as cut"]}, "method": {"name": "r²SCAN on a slab", "program": "dft", "known_error": "In our r²SCAN tests on four faces of Fe and Ni, work functions were 0.25 to 1.0 eV too low, and Fe's mean surface energy matched measurement; other magnets' are untested."}, "notes": ["The slab was started in the crystal's magnetic order, and no other was tried at the face.", "The surface stress is rough: in our test on one face of a metal, it went from 0.8 to 1.9 N/m with the mesh and the thickness.", "The moments are sizes, for each element's outermost atoms, however deep those lie. Each is within a sphere whose radius is about 0.4 of its atom's shortest bond, so a change in that bond at the face changes the value by that alone.", "The cut leaves half of one plane on each side, and a face that ends in a whole plane can have very different values.", "The cut breaks 41.0 Zr–Co (2.88 Å), 17.6 Co–Co (2.46 Å) and 5.9 Zr–Zr (3.01 Å) bonds per nm², for the two new faces together.", "The slab's two sides end in the same planes, but their atoms may lie differently, so its energy and stress are their means, and any pair of numbers has one for each.", "The slab is bare and stoichiometric. A learned potential (PET-OMat) chose its cut and starting positions, from which r²SCAN relaxed it, with its middle held. A reconstruction may have been missed, and no other thickness was tried.", "The remaining notes are on the crystal's structure and ground state.", "r²SCAN puts the magnetic metals Cr, Fe and Co too low in energy beside many of their compounds, so one that has been made can seem unstable, most of all where that element is among its competing phases.", "r²SCAN can give a metal moments that are too large, or that the real one lacks, and can choose the wrong order."], "structure": {"origin_choice": 2, "cell": {"a": 6.946}, "sites": [["Zr", "8a", 0.125, 0.125, 0.125], ["Co", "16d", 0.5, 0.5, 0.5]], "relaxed_in": "r²SCAN", "starting_structure": "a measured one from the Crystallography Open Database", "slab": {"atoms": 60, "thickness_A": 12.3, "surface_cell": {"a": 4.91, "b": 13.89, "gamma": 90.0}}}, "values": {"mean_surface_energy_J_per_m2": 2.41, "work_function_eV": [4.07, 4.1], "mean_tensile_surface_stress_averaged_over_directions_N_per_m": 1.5, "outer_atoms_move_out_from_slab_middle_A": [{"Co": -0.23}, {"Co": -0.14}], "moment_within_spheres_of_topmost_atoms_μB": [{"Co": 1.91, "Zr": 0.22}, {"Co": 1.77, "Zr": 0.36}], "their_moment_within_spheres_in_the_crystal_μB": [{"Co": 1.39, "Zr": 0.35}, {"Co": 1.39, "Zr": 0.35}]}, "ground_state": {"method": "r²SCAN", "program": "dft", "energy_above_hull_meV_per_atom": 34, "magnetic_order": "ferromagnetic"}, "notes_on_the_results": {"notes": ["Another cut of this face gives 2.43 J/m², as the mean of its two sides.", "Another cut of this face gives 2.43 J/m²."]}, "run_times": {"this_property": ["The learned potential PET-OMat, first guess at the structure, which DFT may not use (6 atoms): 8 s on 4 vCPUs (AMD EPYC).", "The learned potential PET-OMat, screening and relaxations of candidate slabs, 3 runs (at most 96 atoms): from 42 s (1 face) to 95 s (7 faces) on 16 vCPUs, summing to 3.0 min.", "r²SCAN relaxation in a fixed cell, 7 runs (spin-polarised, cell with vacuum): from 52 s (18 atoms, 64 k-points, 4 steps) to 9.7 min (60 atoms, 24 k-points, 7 steps) on 16 vCPUs (AMD EPYC), summing to 31 min.", "r²SCAN single point, 10 runs (spin-polarised): from 32 s (18 atoms, 121 k-points, cell with vacuum) to 7.4 min (60 atoms, 44 k-points, cell with vacuum) on 16 vCPUs (AMD EPYC), summing to 25 min.", "r²SCAN single point, 3 runs (6 atoms, spin-polarised): from 95 s (2,057 k-points) to 3.8 min (2,376 k-points) on 4 vCPUs (AMD EPYC), summing to 7.4 min.", "Together these used 16 vCPU-hours.", "These runs were for 7 cuts of its faces together."]}}